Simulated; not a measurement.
{"series": "recombinative desorption, as the reaction changes (crystal: Ge; face: (001)-2×1; cover of the other sites: H; site: two neighbouring top atoms that aren't dimerised; site's atoms: Ge and Sn)", "what_changes": "the reaction", "about": "These values are gathered from the members' own records, and the series may have further members that aren't given here. A pair of members is compared in the methods that have both. The methods disagree on it if two put it in opposite orders, each by more than any stated margin, and it's otherwise too close to tell if one is within that margin. Signs are counted likewise. A percentage is null where the mean size is within the margin. Agreement between methods doesn't show that they're right.", "quantities": [{"quantity": "the barrier from the lowest earlier minimum on the surface to the saddle, in eV", "methods_and_checks": ["Plane-wave PAW DFT on slabs in the DFT code, with no zero-point terms. A learned potential proposed the structures, r²SCAN+rVV10 converged them, and any other method is a single point on those. This sort of step missed our check against measurements. Against 6 measured barriers to the desorption of H₂ from Si, Ge and diamond, and of HCl and HBr from Ge, with zero-point terms added and the lowest of our mechanisms for each, r²SCAN+rVV10 was off by 0.33 eV on average (15% of their mean size), and too high in 4. On the same structures the error was 0.34 eV (15%) in HSE06-D3(BJ), 0.43 eV (19%) in rev-vdW-DF2, 0.49 eV (21%) in RPBE. Of 8 differences over 0.3 eV between those cases, r²SCAN+rVV10 had the right sign in 8, and was off by 0.63 eV (39%) on average. Most of the references rest on desorption peaks with an assumed prefactor, and are uncertain by about 15%. The largest misses, on diamond, are each for one mechanism. RPBE has no dispersion term, so can put a state that dispersion binds, as it does a large adsorbed molecule, far too high. The methods' agreement is therefore also counted without it. A value “on a cluster” is a hybrid's on the slab, corrected to the named method on a cluster that is cut from it, and so isn't independent of that hybrid's."], "members": [{"member": "Cl* + H* → HCl(g), with one atom from each of two neighbouring top atoms that aren't dimerised (GeH–Cl and SnH–H)", "r²SCAN+rVV10": 1.63, "HSE06-D3(BJ)": 1.69, "rev-vdW-DF2": 1.37, "RPBE": 1.32, "ωB97M-V on a cluster": 1.94}, {"member": "H* + H* → H₂(g), with one atom from each of two neighbouring top atoms that aren't dimerised (GeH–H and SnH–H)", "r²SCAN+rVV10": 1.67, "HSE06-D3(BJ)": 1.67, "rev-vdW-DF2": 1.34, "RPBE": 1.35, "ωB97M-V on a cluster": 1.77}], "agreement": {"margin": 0.03, "all methods but RPBE and ωB97M-V on a cluster": {"on_each_member's_sign": {"agree": 2, "disagree": 0}, "on_each_pair's_order": {"agree": 0, "disagree": 0, "too_close_to_tell": 1}}, "all methods": {"on_each_member's_sign": {"agree": 2, "disagree": 0}, "on_each_pair's_order": {"agree": 0, "disagree": 1}}, "HSE06-D3(BJ) against r²SCAN+rVV10": {"on_each_member's_sign": {"agree": 2, "disagree": 0}, "on_each_pair's_order": {"agree": 0, "disagree": 0, "too_close_to_tell": 1}, "mean_difference": 0.03, "mean_absolute_difference_as_percent_of_the_mean_size": 1.8, "mean_absolute_difference_in_changes_between_members_as_percent_of_their_mean_size": 150.0}, "rev-vdW-DF2 against r²SCAN+rVV10": {"on_each_member's_sign": {"agree": 2, "disagree": 0}, "on_each_pair's_order": {"agree": 0, "disagree": 0, "too_close_to_tell": 1}, "mean_difference": -0.295, "mean_absolute_difference_as_percent_of_the_mean_size": 17.9, "mean_absolute_difference_in_changes_between_members_as_percent_of_their_mean_size": 175.0}, "RPBE against r²SCAN+rVV10": {"on_each_member's_sign": {"agree": 2, "disagree": 0}, "on_each_pair's_order": {"agree": 0, "disagree": 0, "too_close_to_tell": 1}, "mean_difference": -0.315, "mean_absolute_difference_as_percent_of_the_mean_size": 19.1, "mean_absolute_difference_in_changes_between_members_as_percent_of_their_mean_size": 25.0}, "ωB97M-V on a cluster against r²SCAN+rVV10": {"on_each_member's_sign": {"agree": 2, "disagree": 0}, "on_each_pair's_order": {"agree": 0, "disagree": 1}, "mean_difference": 0.205, "mean_absolute_difference_as_percent_of_the_mean_size": 12.4, "mean_absolute_difference_in_changes_between_members_as_percent_of_their_mean_size": 525.0}}}, {"quantity": "the largest rise on the whole way from the reactants to the products, any desorption included, in eV", "methods_and_checks": ["Plane-wave PAW DFT on slabs in the DFT code, with no zero-point terms. A learned potential proposed the structures, r²SCAN+rVV10 converged them, and any other method is a single point on those. This sort of step missed our check against measurements. Against 6 measured barriers to the desorption of H₂ from Si, Ge and diamond, and of HCl and HBr from Ge, with zero-point terms added and the lowest of our mechanisms for each, r²SCAN+rVV10 was off by 0.33 eV on average (15% of their mean size), and too high in 4. On the same structures the error was 0.34 eV (15%) in HSE06-D3(BJ), 0.43 eV (19%) in rev-vdW-DF2, 0.49 eV (21%) in RPBE. Of 8 differences over 0.3 eV between those cases, r²SCAN+rVV10 had the right sign in 8, and was off by 0.63 eV (39%) on average. Most of the references rest on desorption peaks with an assumed prefactor, and are uncertain by about 15%. The largest misses, on diamond, are each for one mechanism. RPBE has no dispersion term, so can put a state that dispersion binds, as it does a large adsorbed molecule, far too high. The methods' agreement is therefore also counted without it. A value “on a cluster” is a hybrid's on the slab, corrected to the named method on a cluster that is cut from it, and so isn't independent of that hybrid's."], "members": [{"member": "Cl* + H* → HCl(g), with one atom from each of two neighbouring top atoms that aren't dimerised (GeH–Cl and SnH–H)", "r²SCAN+rVV10": 1.63, "HSE06-D3(BJ)": 1.69, "rev-vdW-DF2": 1.37, "RPBE": 1.32, "ωB97M-V on a cluster": 1.94}, {"member": "H* + H* → H₂(g), with one atom from each of two neighbouring top atoms that aren't dimerised (GeH–H and SnH–H)", "r²SCAN+rVV10": 1.67, "HSE06-D3(BJ)": 1.67, "rev-vdW-DF2": 1.34, "RPBE": 1.35, "ωB97M-V on a cluster": 1.77}], "agreement": {"margin": 0.03, "all methods but RPBE and ωB97M-V on a cluster": {"on_each_member's_sign": {"agree": 2, "disagree": 0}, "on_each_pair's_order": {"agree": 0, "disagree": 0, "too_close_to_tell": 1}}, "all methods": {"on_each_member's_sign": {"agree": 2, "disagree": 0}, "on_each_pair's_order": {"agree": 0, "disagree": 1}}, "HSE06-D3(BJ) against r²SCAN+rVV10": {"on_each_member's_sign": {"agree": 2, "disagree": 0}, "on_each_pair's_order": {"agree": 0, "disagree": 0, "too_close_to_tell": 1}, "mean_difference": 0.03, "mean_absolute_difference_as_percent_of_the_mean_size": 1.8, "mean_absolute_difference_in_changes_between_members_as_percent_of_their_mean_size": 150.0}, "rev-vdW-DF2 against r²SCAN+rVV10": {"on_each_member's_sign": {"agree": 2, "disagree": 0}, "on_each_pair's_order": {"agree": 0, "disagree": 0, "too_close_to_tell": 1}, "mean_difference": -0.295, "mean_absolute_difference_as_percent_of_the_mean_size": 17.9, "mean_absolute_difference_in_changes_between_members_as_percent_of_their_mean_size": 175.0}, "RPBE against r²SCAN+rVV10": {"on_each_member's_sign": {"agree": 2, "disagree": 0}, "on_each_pair's_order": {"agree": 0, "disagree": 0, "too_close_to_tell": 1}, "mean_difference": -0.315, "mean_absolute_difference_as_percent_of_the_mean_size": 19.1, "mean_absolute_difference_in_changes_between_members_as_percent_of_their_mean_size": 25.0}, "ωB97M-V on a cluster against r²SCAN+rVV10": {"on_each_member's_sign": {"agree": 2, "disagree": 0}, "on_each_pair's_order": {"agree": 0, "disagree": 1}, "mean_difference": 0.205, "mean_absolute_difference_as_percent_of_the_mean_size": 12.4, "mean_absolute_difference_in_changes_between_members_as_percent_of_their_mean_size": 525.0}}}, {"quantity": "the reaction energy, in eV", "methods_and_checks": ["Plane-wave PAW DFT on slabs in the DFT code, with no zero-point terms. A learned potential proposed the structures, r²SCAN+rVV10 converged them, and any other method is a single point on those. This sort of step missed our check against measurements. Against 6 measured barriers to the desorption of H₂ from Si, Ge and diamond, and of HCl and HBr from Ge, with zero-point terms added and the lowest of our mechanisms for each, r²SCAN+rVV10 was off by 0.33 eV on average (15% of their mean size), and too high in 4. On the same structures the error was 0.34 eV (15%) in HSE06-D3(BJ), 0.43 eV (19%) in rev-vdW-DF2, 0.49 eV (21%) in RPBE. Of 8 differences over 0.3 eV between those cases, r²SCAN+rVV10 had the right sign in 8, and was off by 0.63 eV (39%) on average. Most of the references rest on desorption peaks with an assumed prefactor, and are uncertain by about 15%. The largest misses, on diamond, are each for one mechanism. RPBE has no dispersion term, so can put a state that dispersion binds, as it does a large adsorbed molecule, far too high. The methods' agreement is therefore also counted without it. A value “on a cluster” is a hybrid's on the slab, corrected to the named method on a cluster that is cut from it, and so isn't independent of that hybrid's."], "members": [{"member": "Cl* + H* → HCl(g), with one atom from each of two neighbouring top atoms that aren't dimerised (GeH–Cl and SnH–H)", "r²SCAN+rVV10": 0.29, "HSE06-D3(BJ)": 0.31, "rev-vdW-DF2": 0.25, "RPBE": -0.15, "ωB97M-V on a cluster": 0.34}, {"member": "H* + H* → H₂(g), with one atom from each of two neighbouring top atoms that aren't dimerised (GeH–H and SnH–H)", "r²SCAN+rVV10": -0.27, "HSE06-D3(BJ)": -0.23, "rev-vdW-DF2": -0.34, "RPBE": -0.52, "ωB97M-V on a cluster": -0.18}], "agreement": {"margin": 0.03, "all methods but RPBE and ωB97M-V on a cluster": {"on_each_member's_sign": {"agree": 2, "disagree": 0}, "on_each_pair's_order": {"agree": 1, "disagree": 0}}, "all methods": {"on_each_member's_sign": {"agree": 1, "disagree": 1}, "on_each_pair's_order": {"agree": 1, "disagree": 0}}, "HSE06-D3(BJ) against r²SCAN+rVV10": {"on_each_member's_sign": {"agree": 2, "disagree": 0}, "on_each_pair's_order": {"agree": 1, "disagree": 0}, "mean_difference": 0.03, "mean_absolute_difference_as_percent_of_the_mean_size": 10.7, "mean_absolute_difference_in_changes_between_members_as_percent_of_their_mean_size": 3.6}, "rev-vdW-DF2 against r²SCAN+rVV10": {"on_each_member's_sign": {"agree": 2, "disagree": 0}, "on_each_pair's_order": {"agree": 1, "disagree": 0}, "mean_difference": -0.055, "mean_absolute_difference_as_percent_of_the_mean_size": 19.6, "mean_absolute_difference_in_changes_between_members_as_percent_of_their_mean_size": 5.4}, "RPBE against r²SCAN+rVV10": {"on_each_member's_sign": {"agree": 1, "disagree": 1}, "on_each_pair's_order": {"agree": 1, "disagree": 0}, "mean_difference": -0.345, "mean_absolute_difference_as_percent_of_the_mean_size": 123.2, "mean_absolute_difference_in_changes_between_members_as_percent_of_their_mean_size": 33.9}, "ωB97M-V on a cluster against r²SCAN+rVV10": {"on_each_member's_sign": {"agree": 2, "disagree": 0}, "on_each_pair's_order": {"agree": 1, "disagree": 0}, "mean_difference": 0.07, "mean_absolute_difference_as_percent_of_the_mean_size": 25.0, "mean_absolute_difference_in_changes_between_members_as_percent_of_their_mean_size": 7.1}}}]}